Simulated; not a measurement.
{"series": "Loss of an alkene from X in TeHX, in the gas", "what_changes": "the ligand X", "about": "These values are gathered from the members' own records, and the series may have further members that aren't given here. A pair of members is compared in the methods that have both. The methods disagree on it if two put it in opposite orders, each by more than any stated margin, and it's otherwise too close to tell if one is within that margin. Signs are counted likewise. A percentage is null where the mean size is within the margin. Agreement between methods doesn't show that they're right.", "quantities": [{"quantity": "the reaction's enthalpy at 298 K, in kJ/mol", "methods_and_checks": ["Single points, in Gaussian bases, on PBE0-D3(BJ) structures, with shared vibrational and spin–orbit terms. CCSD(T) is in a triple-zeta basis, with MP2's correction to quadruple zeta. A member may never have been made. The check that follows covers only the members that are marked as within it. On 16 measured enthalpies of reductive elimination (of H2, CH4, SiH4 or a halogen, mostly from groups 13 and 14), ωB97M-V is off by a mean of 11 kJ/mol (3.7%), and passes the marks that were set beforehand."], "members": [{"member": "TeH(NHtBu) (X = NHtBu, tert-butylamido)", "ωB97M-V": 70.0, "PBE0-D3(BJ)": 77.2, "r²SCAN-D4": 70.1, "ωB97M(2)": 75.1, "CCSD(T)": 72.9}, {"member": "TeH(NEtMe) (X = NEtMe, ethylmethylamido)", "ωB97M-V": 80.8, "PBE0-D3(BJ)": 94.5, "r²SCAN-D4": 85.8, "ωB97M(2)": 84.9, "CCSD(T)": 80.1}, {"member": "TeH(NEt2) (X = NEt2, diethylamido)", "ωB97M-V": 76.5, "PBE0-D3(BJ)": 90.2, "r²SCAN-D4": 80.4, "ωB97M(2)": 79.7, "CCSD(T)": 75.1}, {"member": "TeH(NiPr2) (X = NiPr2, diisopropylamido)", "ωB97M-V": 65.4, "PBE0-D3(BJ)": 75.0, "r²SCAN-D4": 64.0, "ωB97M(2)": 68.4, "CCSD(T)": 64.9}, {"member": "TeH(OEt) (X = OEt, ethoxo)", "ωB97M-V": 62.1, "PBE0-D3(BJ)": 74.9, "r²SCAN-D4": 69.5, "ωB97M(2)": 65.8, "CCSD(T)": 60.0}, {"member": "TeH(OtBu) (X = OtBu, tert-butoxo)", "ωB97M-V": 66.4, "PBE0-D3(BJ)": 71.9, "r²SCAN-D4": 69.6, "ωB97M(2)": 71.1, "CCSD(T)": 68.0}], "agreement": {"margin": 4.0, "all methods": {"on_each_member's_sign": {"agree": 6, "disagree": 0}, "on_each_pair's_order": {"agree": 8, "disagree": 1, "too_close_to_tell": 6}}, "PBE0-D3(BJ) against ωB97M-V": {"on_each_member's_sign": {"agree": 6, "disagree": 0}, "on_each_pair's_order": {"agree": 9, "disagree": 0, "too_close_to_tell": 6}, "mean_difference": 10.4, "mean_absolute_difference_as_percent_of_the_mean_size": 14.8, "mean_absolute_difference_in_changes_between_members_as_percent_of_their_mean_size": 48.8}, "r²SCAN-D4 against ωB97M-V": {"on_each_member's_sign": {"agree": 6, "disagree": 0}, "on_each_pair's_order": {"agree": 10, "disagree": 0, "too_close_to_tell": 5}, "mean_difference": 3.03, "mean_absolute_difference_as_percent_of_the_mean_size": 5.0, "mean_absolute_difference_in_changes_between_members_as_percent_of_their_mean_size": 45.6}, "ωB97M(2) against ωB97M-V": {"on_each_member's_sign": {"agree": 6, "disagree": 0}, "on_each_pair's_order": {"agree": 12, "disagree": 0, "too_close_to_tell": 3}, "mean_difference": 3.97, "mean_absolute_difference_as_percent_of_the_mean_size": 5.7, "mean_absolute_difference_in_changes_between_members_as_percent_of_their_mean_size": 11.8}, "CCSD(T) against ωB97M-V": {"on_each_member's_sign": {"agree": 6, "disagree": 0}, "on_each_pair's_order": {"agree": 11, "disagree": 0, "too_close_to_tell": 4}, "mean_difference": -0.0333, "mean_absolute_difference_as_percent_of_the_mean_size": 2.2, "mean_absolute_difference_in_changes_between_members_as_percent_of_their_mean_size": 26.2}}}, {"quantity": "the saddle point's enthalpy over the separate reactants at 298 K, in kJ/mol", "methods_and_checks": ["Single points, in Gaussian bases, on PBE0-D3(BJ) structures, with shared vibrational and spin–orbit terms. CCSD(T) is in a triple-zeta basis, with MP2's correction to quadruple zeta. A member may never have been made. The check that follows covers only the members that are marked as within it. A check on 9 measured activation energies (of β-hydride elimination from alkyls of B, Al and Ga, and of the decay of SiH4, Si2H6 and GeH4) missed its marks, as only 5 gave a saddle in PBE0. With ωB97M-V added for such saddles, 9 of the same cases give one, and ωB97M-V is off by a mean of 10 kJ/mol (6.3%), and most on Si2H6, whose saddle lies under its products. Its changes between like molecules are 83% off, and too few are clear for a verdict."], "members": [{"member": "TeH(NEtMe) (X = NEtMe, ethylmethylamido)", "ωB97M-V": 275.9, "PBE0-D3(BJ)": 251.3, "r²SCAN-D4": 232.8, "ωB97M(2)": 271.3, "CCSD(T)": 261.0}, {"member": "TeH(NEt2) (X = NEt2, diethylamido)", "ωB97M-V": 273.9, "PBE0-D3(BJ)": 249.0, "r²SCAN-D4": 229.9, "ωB97M(2)": 268.6, "CCSD(T)": 258.0}, {"member": "TeH(NiPr2) (X = NiPr2, diisopropylamido)", "ωB97M-V": 273.1, "PBE0-D3(BJ)": 252.4, "r²SCAN-D4": 233.7, "ωB97M(2)": 268.9, "CCSD(T)": 260.4}, {"member": "TeH(OEt) (X = OEt, ethoxo)", "ωB97M-V": 252.8, "PBE0-D3(BJ)": 231.0, "r²SCAN-D4": 213.3, "ωB97M(2)": 251.4, "CCSD(T)": 245.2}, {"member": "TeH(OtBu) (X = OtBu, tert-butoxo)", "ωB97M-V": 226.1, "PBE0-D3(BJ)": 209.5, "r²SCAN-D4": 188.4, "ωB97M(2)": 224.8, "CCSD(T)": 227.2}], "agreement": {"margin": 4.0, "all methods": {"on_each_member's_sign": {"agree": 5, "disagree": 0}, "on_each_pair's_order": {"agree": 7, "disagree": 0, "too_close_to_tell": 3}}, "PBE0-D3(BJ) against ωB97M-V": {"on_each_member's_sign": {"agree": 5, "disagree": 0}, "on_each_pair's_order": {"agree": 7, "disagree": 0, "too_close_to_tell": 3}, "mean_difference": -21.7, "mean_absolute_difference_as_percent_of_the_mean_size": 8.3, "mean_absolute_difference_in_changes_between_members_as_percent_of_their_mean_size": 17.0}, "r²SCAN-D4 against ωB97M-V": {"on_each_member's_sign": {"agree": 5, "disagree": 0}, "on_each_pair's_order": {"agree": 7, "disagree": 0, "too_close_to_tell": 3}, "mean_difference": -40.7, "mean_absolute_difference_as_percent_of_the_mean_size": 15.6, "mean_absolute_difference_in_changes_between_members_as_percent_of_their_mean_size": 13.5}, "ωB97M(2) against ωB97M-V": {"on_each_member's_sign": {"agree": 5, "disagree": 0}, "on_each_pair's_order": {"agree": 7, "disagree": 0, "too_close_to_tell": 3}, "mean_difference": -3.36, "mean_absolute_difference_as_percent_of_the_mean_size": 1.3, "mean_absolute_difference_in_changes_between_members_as_percent_of_their_mean_size": 9.3}, "CCSD(T) against ωB97M-V": {"on_each_member's_sign": {"agree": 5, "disagree": 0}, "on_each_pair's_order": {"agree": 7, "disagree": 0, "too_close_to_tell": 3}, "mean_difference": -10.0, "mean_absolute_difference_as_percent_of_the_mean_size": 4.0, "mean_absolute_difference_in_changes_between_members_as_percent_of_their_mean_size": 34.2}}}]}